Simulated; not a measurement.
{"formula": "Ba12FeSi3S20", "space_group": "Pm", "property": "surface energy and band edges", "of": {"face": "(0 1 2)", "terminations": ["2 Ba, with 2 S at 0.29 Å, Ba2S2 at 0.43 Å, 4 S at 0.73 Å, 2 Ba at 1.15 Å, Si2S2 at 1.67 Å and SiS2 at 2.17 Å beneath it as cut", "Ba, with Ba at 0.11 Å and S at 0.24 Å beneath it as cut"]}, "method": {"name": "r²SCAN+rVV10 on a slab", "program": "dft", "known_error": "Magnets with a gap are untested, and on ten faces of other crystals ionisation energies were on average 0.8 eV too low in r²SCAN and 0.4 eV off in HSE06, and up to 1.7 and 1.1 too low."}, "notes": ["The slab was started in the crystal's magnetic order, and no other was tried at the face.", "The band edges given are the crystal's own.", "Broken S–S bonds may be left dangling, and a face that rebonds can have a far lower energy and other band edges.", "The surface stress is rough: in our test on one face of a metal, it went from 0.8 to 1.9 N/m with the mesh and the thickness.", "The moments are sizes, for each element's outermost atoms, however deep those lie. Each is within a sphere whose radius is about 0.4 of its atom's shortest bond, so a change in that bond at the face changes the value by that alone.", "The slab's two sides differ, so its energy and stress are their means, and any pair of numbers is in the order of the terminations.", "The slab's atoms weren't shaken in DFT, so any distortion that orders the orbitals at the face may have been missed. In our tests with a U on six faces whose ions have a choice of orbitals, shaking lowered two surface energies, by 12 and 23%.", "The slab is bare and stoichiometric. A learned potential (PET-OMat) chose its cut and starting positions, from which r²SCAN+rVV10 relaxed it, with its middle held. A reconstruction may have been missed.", "The remaining notes are on the crystal's structure and ground state.", "Without a U, the gap in r²SCAN+rVV10 of a compound with moments on an open d shell can be several times too narrow.", "r²SCAN+rVV10 can choose the wrong magnetic order, or give one to a crystal that really has none."], "caution": "Some of these results are doubtful; see the notes after them.", "structure": {"cell": {"a": 8.536, "b": 9.531, "c": 11.88, "beta": 91.11}, "sites": [["Ba", "1a", 0, 0, 0], ["Ba", "1a", 0.2923, 0, 0.4903], ["Ba", "1b", 0.4936, 0.5, 0.4511], ["Ba", "1b", 0.7765, 0.5, 0.9513], ["Ba", "2c", 0.3134, 0.273, 0.792], ["Ba", "2c", 0.4733, 0.2294, 0.1582], ["Ba", "2c", 0.8011, 0.2374, 0.6514], ["Ba", "2c", 0.9656, 0.2696, 0.2947], ["Fe", "1a", 0.7049, 0, 0.3831], ["Si", "1a", 0.5808, 0, 0.8753], ["Si", "1b", 0.0811, 0.5, 0.5718], ["Si", "1b", 0.1962, 0.5, 0.0706], ["S", "1a", 0.0641, 0, 0.7252], ["S", "1a", 0.2095, 0, 0.2382], ["S", "1a", 0.3691, 0, 0.9643], ["S", "1a", 0.5362, 0, 0.6989], ["S", "1a", 0.7581, 0, 0.2007], ["S", "1a", 0.9223, 0, 0.4865], ["S", "1b", 0.0383, 0.5, 0.748], ["S", "1b", 0.2398, 0.5, 0.2472], ["S", "1b", 0.406, 0.5, 0.9804], ["S", "1b", 0.5672, 0.5, 0.71], ["S", "1b", 0.7101, 0.5, 0.2058], ["S", "1b", 0.8693, 0.5, 0.4785], ["S", "2c", 0.0756, 0.3143, 0.0275], ["S", "2c", 0.2007, 0.3142, 0.5308], ["S", "2c", 0.5799, 0.1952, 0.4217], ["S", "2c", 0.7019, 0.1852, 0.918]], "relaxed_in": "r²SCAN+rVV10", "starting_structure": "a calculated one from the Materials Project", "slab": {"atoms": 216, "thickness_A": 30.2, "surface_cell": {"a": 8.54, "b": 22.46, "gamma": 90.6}}}, "values": {"mean_surface_energy_J_per_m2": 0.61, "ionisation_energy_eV": [4.22, 4.33], "electron_affinity_eV": [3.79, 3.9], "work_function_eV": [4.04, 4.15], "mean_tensile_surface_stress_averaged_over_directions_N_per_m": 0.4, "outer_atoms_move_out_from_slab_middle_A": [{"Ba": -0.32}, {"Ba": -0.31}], "moment_within_spheres_of_topmost_atoms_μB": [{"S": 0.0, "Fe": 3.14}, {"S": 0.12, "Fe": 3.31}], "their_moment_within_spheres_in_the_crystal_μB": [{"S": 0.0, "Fe": 3.29}, {"S": 0.14, "Fe": 3.29}]}, "ground_state": {"method": "r²SCAN+rVV10", "program": "dft", "energy_above_hull_meV_per_atom": 4, "magnetic_order": "antiferromagnetic"}, "notes_on_the_results": {"notes": ["The slab has no gap. That may be because its faces have states of their own or charge passes between them, but also because its d or f electrons have filled other orbitals than in the crystal, so all its values are doubtful.", "A calculation of the band edges in HSE06 failed.", "The cut breaks 16.7 Ba–S (3.02 to 3.51 Å) bonds per nm², besides 0.5 S–S (3.06 Å) contacts, for the two new faces together."]}, "run_times": {"this_property": ["The learned potential PET-OMat, first guess at the structure, which DFT may not use (72 atoms): 14 s on 4 vCPUs (AMD EPYC).", "The learned potential PET-OMat, screening and relaxations of candidate slabs, 8 runs: from 12 s (at most 96 atoms) to 8.9 min (at most 200 atoms, 8 faces) on 16 vCPUs, summing to 19 min.", "r²SCAN+rVV10 single point, 21 runs (spin-polarised): from 7.3 min (216 atoms, 6 k-points, cell with vacuum) to 74 min (216 atoms, 21 k-points, cell with vacuum) on 32 vCPUs, summing to 7.4 h.", "r²SCAN+rVV10 single point, 16 runs (spin-polarised): from 69 s (72 atoms, 24 k-points) to 21 min (144 atoms, 12 k-points, cell with vacuum) on 16 vCPUs, summing to 89 min.", "r²SCAN+rVV10 relaxation in a fixed cell, 3 runs (spin-polarised, cell with vacuum): from 5.7 min (72 atoms, 6 k-points, 6 steps) to 7.2 min (144 atoms, 6 k-points, 6 steps) on 16 vCPUs, summing to 19 min.", "r²SCAN+rVV10 relaxation in a fixed cell, 8 runs (spin-polarised, cell with vacuum): from 3.8 min (144 atoms, 4 k-points, 6 steps) to 46 min (216 atoms, 10 k-points, 6 steps) on 32 vCPUs, summing to 2.0 h.", "r²SCAN+rVV10 single point with band energies, 3 runs (spin-polarised): from 21 s (72 atoms, 4 k-points, bands at 1 k-point) to 29 min (144 atoms, 12 k-points, bands at 17 k-points, cell with vacuum) on 16 vCPUs, summing to 30 min.", "r²SCAN+rVV10 single point with band energies, 2 runs (216 atoms, 15 k-points, bands at 9 k-points, spin-polarised, cell with vacuum): 29 to 51 min each on 32 vCPUs (Intel Xeon).", "HSE06 single point with band energies, 2 runs (72 atoms, 4 k-points, bands at 3 k-points, spin-polarised): 3.2 to 3.4 min each on 32 vCPUs (AMD EPYC).", "PBEsol+U single point, 4 runs (72 atoms, 2 k-points, spin-polarised): 44 to 68 s each on 4 vCPUs (AMD EPYC), summing to 3.6 min.", "PBEsol+U search for the lowest filling of the orbitals (72 atoms, 2 k-points, spin-polarised, light settings): 2.0 min on 4 vCPUs (AMD EPYC).", "HSE06 single point (72 atoms, 4 k-points, spin-polarised, cell with vacuum): 15 min on 16 vCPUs (Intel Xeon).", "HSE06 single point, out of memory, 3 runs (144 atoms, spin-polarised, cell with vacuum): from 22 s (3 k-points) to 90 s (4 k-points) on 16 vCPUs, summing to 2.8 min.", "Together these used 393 vCPU-hours.", "These runs were for 9 cuts of its faces together."]}}